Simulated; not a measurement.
{"formula": "Rb2ZrSeS2", "space_group": "Cmcm", "property": "relaxed structure and formation energy", "method": {"name": "r²SCAN+rVV10", "program": "dft"}, "notes": ["A learned potential took the relaxation's first steps, and DFT finished it. No distortion of lower symmetry was looked for, except any that an order of spins or orbitals brings, so the crystal may be unstable against one.", "The hull is built from a list of measured and predicted phases of these elements, in the same method. Most of those were relaxed by a learned potential and then loosely by DFT, which in a few left the potential's cell as it was.", "In our tests the cohesive energies of 22 transition metals missed by 0.4 eV per atom on average, and a compound carries its elements' errors in proportion.", "The formation energy is relative to bcc Rb, ω-Zr (lower in r²SCAN+rVV10 than its usual form), trigonal Se and orthorhombic S₈.", "The gap in r²SCAN+rVV10 is typically 20 to 30% too narrow, by our tests."], "structure": {"cell": {"a": 12.11, "b": 9.077, "c": 6.818}, "sites": [["Rb", "8g", 0.1601, 0.1713, 0.25], ["Zr", "4c", 0, 0.5812, 0.25], ["Se", "4c", 0, 0.8547, 0.25], ["S", "8e", 0.3586, 0, 0]], "relaxed_in": "r²SCAN+rVV10", "before_relaxation": {"source": "a guess, made by putting other elements into another crystal's structure, and relaxing or resizing it with learned potentials", "space_group": "C2/c", "cell": {"a": 12.331, "b": 9.117, "c": 6.864, "beta": 90.49}, "sites": [["Rb", "8f", 0.1625, 0.1695, 0.2496], ["Zr", "4e", 0, 0.5809, 0.25], ["Se", "4e", 0, 0.8537, 0.25], ["S", "8f", 0.1382, 0.4993, 0.5016]]}}, "values": {"formation_energy_eV_per_atom": -1.707, "energy_above_hull_meV_per_atom": 0, "cohesive_energy_eV_per_atom": 4.46, "band_gap_eV": 1.86, "gap_is_direct": true, "least_direct_gap_eV": 1.86, "density_g_per_cm3": 3.59, "volume_Å3_per_atom": 31.23, "magnetic_order": "none", "dimensions_of_bonding": 3, "is_polar": false, "nearest_neighbours_Å": {"Zr–Se": 2.48, "Zr–S": 2.53, "Rb–S": 3.33}, "neighbours": {"Rb": "4 S (2 at 3.33 and 2 at 3.44 Å), 3 Se (1 at 3.47 and 2 at 3.93 Å) and 1 Rb at 3.88 Å [1 more Se at 4.44 Å]", "Zr": "1 Se at 2.48 Å and 4 S at 2.53 Å [ZrSeS₄ square pyramid]", "Se": "1 Zr at 2.48 Å and 6 Rb (2 at 3.47 and 4 at 3.93 Å)", "S": "2 Zr at 2.53 Å (95° apart) and 4 Rb (2 at 3.33 and 2 at 3.44 Å)"}, "shortest_distances_of_other_pairs_Å": {"Zr–Zr": 3.71}, "lowest_mixture_of_other_formulas": [{"formula": "Rb2ZrS3", "space_group": "C2/c", "share_of_atoms": 0.667, "formation_energy_eV_per_atom": -1.735, "structure_is_from": "Alexandria"}, {"formula": "Rb2ZrSe3", "space_group": "Cmcm", "share_of_atoms": 0.333, "formation_energy_eV_per_atom": -1.586, "structure_is_by_analogy": true}], "energy_above_that_mixture_meV_per_atom": -21}, "notes_on_the_results": {"notes": ["The crystal's relaxation began in space group C2/c with 12 atoms in the primitive cell, and ended within 0.03 Å of the higher symmetry of space group Cmcm.", "Through its 1 Se and 4 S, Zr shares edges with 2 Zr. That count leaves out Rb.", "No other structure of this formula was found to lie lower.", "No moments survive from a start with parallel spins.", "The band gap is direct, at the zone-boundary point k = (1, 0, 0). Here k is in the reciprocal axes of the conventional cell."], "on_the_method": {"known_error": "On compounds with a large volume per atom in our tests, it missed measured formation enthalpies by 0.06 eV per atom and volumes by 1.7% on average. Its competing phases and elements may have used any of our builds. Put on one zero, their energies agreed within 0.13 meV per atom in nine of ten, but about one magnetic run in fifty ended in another state."}}, "run_times": {"relaxation_and_ground_state": ["The learned potential PET-MAD, first guess at the structure, which DFT may not use (12 atoms): 23 s on 4 vCPUs (AMD EPYC).", "r²SCAN+rVV10 single point, 2 runs (12 atoms): 22 s (30 k-points, spin-polarised) and 23 s (96 k-points) on 4 vCPUs (Intel Xeon).", "r²SCAN+rVV10 relaxation (12 atoms, 30 k-points, 6 steps): 17 s on 16 vCPUs (Intel Xeon).", "r²SCAN+rVV10 single point with band energies (12 atoms, 36 k-points, bands at 56 k-points): 8 s on 16 vCPUs (Intel Xeon).", "r²SCAN+rVV10 single point with band energies (12 atoms, 36 k-points, bands at 4 k-points): 14 s on 4 vCPUs (Intel Xeon).", "Together these used 12 vCPU-minutes."]}}